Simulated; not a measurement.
{"formula": "Sc2NiCu", "space_group": "P4/mmm", "property": "electric field gradients and quadrupole couplings", "method": {"name": "r²SCAN", "program": "our DFT code", "known_error": "In our tests on 74 crystals, 83 quadrupole couplings of various elements lay typically 10% from the measured ones, and within 25% four times in five, though small ones can be far off."}, "notes": ["The gradients are for atoms at rest. Vzz is the tensor's principal value of largest size. A coupling is the size of eQVzz/h, for the isotope's tabulated quadrupole moment Q (Stone, IAEA, INDC(NDS)-0833, 2021).", "The gradient at Ni is less sure than the known error says. In our repeats of gradients over 0.3 × 10²¹ V/m² that passed our other checks, our DFT code's and VASP's sizes differed by over a quarter at 17 of 48 sites of Ni and 12 of 44 of Ir, against 4% of all others."], "caution": "Some of these results are doubtful; see the notes after them.", "values": {"sites": {"Sc": {"Vzz_1e21_V_per_m2": -0.06, "asymmetry": 0.0, "isotope": "45Sc", "quadrupole_coupling_size_MHz": 0.304, "highest_NQR_line_MHz": 0.065}, "Ni": {"Vzz_1e21_V_per_m2": 0.12, "asymmetry": 0.0, "isotope": "61Ni", "quadrupole_coupling_size_MHz": 0.452, "highest_NQR_line_MHz": 0.226}, "Cu": {"Vzz_1e21_V_per_m2": -0.14, "asymmetry": 0.0, "Vzz_axis": "along c", "isotope": "63Cu", "quadrupole_coupling_size_MHz": 0.738, "highest_NQR_line_MHz": 0.369}}}, "structure": {"cell": {"a": 3.186, "c": 6.408}, "sites": [["Sc", "2g", 0, 0, 0.2417], ["Ni", "1c", 0.5, 0.5, 0], ["Cu", "1d", 0.5, 0.5, 0.5]], "relaxed_in": "r²SCAN", "starting_structure": "a calculated one from the Alexandria database"}, "ground_state": {"method": "r²SCAN", "program": "our DFT code", "energy_above_hull_meV_per_atom": 3, "magnetic_order": "none"}, "notes_on_the_results": {"notes": ["At Cu, a coarser mesh of k-points changes the gradient by 19%.", "By Löwdin's projections, Cu's d orbitals hold 9.69 electrons, and dxy + dx²−y² − (dxz + dyz)/2 − dz² is 0.00, with z along the axis of Vzz. These counts move charge from anions to cations, so they compare only between sites with like neighbours, and to about 0.03 electron. A positive imbalance makes Vzz more positive, but uneven p orbitals, which aren't counted, often outweigh it.", "At Sc and Ni, a coarser mesh of k-points may change the gradient by up to a quarter, or by 0.04 × 10²¹ V/m² where it is small."]}, "run_times": {"this_property": ["Our DFT code, r²SCAN single point with electric field gradients (4 atoms, 15,000 k-points): 16 s on 16 vCPUs (AMD EPYC).", "Our DFT code, r²SCAN single point with electric field gradients (4 atoms, 5,832 k-points): 16 s on 4 vCPUs (AMD EPYC).", "Our DFT code, r²SCAN single point (4 atoms, 3,150 k-points): 15 s on 4 vCPUs (AMD EPYC).", "Together these used 6.3 vCPU-minutes."]}}